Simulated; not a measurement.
{"step": "CH3CH(CH3)OH* → CH3CH(CH2)OH* + H*", "covered_by": "PF3*, 4 in the cell, or 3.6 a nm²", "face": "Mo(110)", "about": "Part of a network of reactions for the thermal atomic layer deposition of Mo on itself. The slab was cut from the crystal at rev-vdW-DF2's lattice (a = 3.149 Å), and is 6.7 Å thick, with its lowest 50% of atoms held. In rev-vdW-DF2's tests of this slab with Cl, CO and an adatom, a finer k-mesh than the energies' moved an energy of adsorption by up to 0.03 eV (1.5%), a wider cell (where the site was the same) by 0.02 eV (0.8%), and more held layers by 0.02 eV (0.9%), where the percentages are of those energies' mean size. ", "method": "Plane-wave PAW DFT in our DFT code. rev-vdW-DF2 made the structures and vibrations, from starts that learned potentials proposed, and r²SCAN+rVV10, optB88-vdW and RPBE are single points on those structures. optB88-vdW is close kin to rev-vdW-DF2, so their agreement shows little. RPBE has no dispersion, so it binds large fragments too weakly, to the slab and to each other. A star marks what is adsorbed. Energies are electronic, with no zero-point energy unless they say so. PET-MAD ran with D3 dispersion. The slab is Mo64, with its lowest 32 atoms held, in a cell of 1.12 nm² by 25 Å, with a dipole correction. Its k-mesh is 2×2 shifted for structures and 3×3 for energies, which are extrapolated from a Gaussian smearing of 0.2 eV. Each energy had a search for lower electronic states. rev-vdW-DF2's also tested for a magnet, and the other methods have spin only where it found one. In a bond or a structure the slab's atoms are marked (s) and the layer's (l), and z is from the slab's highest atom under the layer alone. Atoms count as bonded within 1.22 times the sum of their covalent radii plus 0.1 Å, and hollows of different stacking aren't told apart. Wavenumbers are with the slab held still, so by the reduced mass the stretch of a bond to one of its atoms is too low, by up to about half where that atom is much the lighter. The layer is held still too, so the stretch of a heavy atom's bond to one of its light atoms can be several times too low. The layer's copies are spectators, and whatever the equation names is added to them. Every structure has that same count, which stay whole on the slab but are arranged anew, and its energy is taken against the layer alone, as its own search arranged it, which needn't be the lowest way. What is added can squeeze the spectators into the rest of a small cell, which can cost more than on a wide face at this coverage. Only a metal atom that is added, bare or in a complex, may bond to spectators, and not if one of its ligands is their like. Any other bond to one counts as another species, and so as another step. Whether such a layer would form, or last at a process's temperature, isn't tested here. Each reactant and product is at its lowest found, in a cell of its own with the whole layer.", "the_layer_alone_in_rev-vdW-DF2": {"copies_by_their_bonds": {"P to 2 Mo": 4}}, "search": "The learned potential PET-MAD began 18 scans and 40 guesses with the bonds half made, tried tops in 112 further arrangements of the spectators, and refined the lowest. DFT tried 3 of its lowest paths, and a lower one may exist. Moves between sites, of the spectators too, are taken to be faster than the step.", "known_errors": ["Against 15 barriers of small molecules on Ru, Rh, Ir and NiAl, derived from measurements (three are those of functionals that match molecular beams, one of them RPBE), the mean absolute error was 0.41 eV (46% of the mean size) in rev-vdW-DF2, 0.50 (55%) in r²SCAN+rVV10, 0.35 (39%) in optB88-vdW and 0.16 (18%) in RPBE. On average rev-vdW-DF2 put the 7 from the gas 0.56 eV (77%) too low, the 5 splittings on the surface 0.29 eV (31%) too low and the 3 recombinations 0.28 eV (22%) too high. In rev-vdW-DF2, 29 differences between them of over 0.2 eV (0.87 on average) were 58% off, and 86% had the right sign. So rev-vdW-DF2 missed our pass mark (0.2 eV and 25%, with differences under 50% off and 85% right in sign). RPBE met it. Trends between faces are barely tested. No measured case had a halogen, a precursor or a large ligand, or was on Mo or a silicide.", "That check is of clean faces. Among spectators only two values were checked, water's binding among O on Ru and CO's barrier to burning among O on Rh (with 0.44 of a layer, against the measured 0.5), and the mean absolute error was 0.18 eV (20% of the mean size) in rev-vdW-DF2, 0.33 (37%) in r²SCAN+rVV10, 0.18 (21%) in optB88-vdW and 0.27 (30%) in RPBE. These are too few for a pass.", "A lower arrangement may exist. A fragment that is no step's reactant has seldom had such a start.", "Of 161 random states and tops on covered faces, a search twice as long from another seed found one lower by over 0.1 eV for 29 (18%), by 1.12 eV at most, and only a higher one for 25. It found one for 1 of the 2 that had none.", "In 14 random cases with no spin in the narrower cells, VASP's r²SCAN+rVV10 gave the saddles' heights over their two ends within 0.008 eV of this program's on average (1.0% of their mean size), and 0.04 eV at worst."], "outcome": "The top is a saddle that was converged on DFT's forces, with a negative curvature along its mode. DFT relaxations from its two sides gave the structures before and after it. Those could stop at 0.05 eV/Å, so either may be a shelf and no true minimum.", "top_above_the_reactants_eV": {"covered": {"rev-vdW-DF2": 0.61, "r²SCAN+rVV10": 0.55, "optB88-vdW": 0.71, "RPBE": 0.95, "range": "0.40 eV, 57% of their mean size (0.16 eV without RPBE)"}, "clean": {"rev-vdW-DF2": 0.69, "r²SCAN+rVV10": 0.69, "optB88-vdW": 0.77, "RPBE": 0.97}}, "top_above_the_free_molecule_eV": {"covered": {"rev-vdW-DF2": -0.77, "r²SCAN+rVV10": -0.92, "optB88-vdW": -0.83, "RPBE": 0.74, "range": "1.66 eV, 204% of their mean size (0.15 eV without RPBE)", "signs": "differ, but only by RPBE's"}, "clean": {"rev-vdW-DF2": -0.34, "r²SCAN+rVV10": -0.5, "optB88-vdW": -0.31, "RPBE": 0.84}}, "rise_of_the_top_from_the_clean_face_eV": {"rev-vdW-DF2": -0.43, "r²SCAN+rVV10": -0.42, "optB88-vdW": -0.52, "RPBE": -0.1, "range": "0.42 eV, 114% of their mean size (0.10 eV without RPBE)", "signs": "agree"}, "rates": {"about": "By transition-state theory, at kT/h over the highest in free energy of the top and the two sides, with no tunnelling, diffusion or count of equivalent paths. Where two fragments meet, a constant is per site, and is to be multiplied by both coverages. The adsorbate's atoms vibrate harmonically on a rigid slab, with imaginary modes and those under 50 cm⁻¹ raised to that, which understates the entropy of what is loosely bound. They leave out the layer's own vibrations and the entropy of its arrangements. The products apart have no energy here, so no rise to them is counted.", "°C": [200, 300, 400], "forward": {"rev-vdW-DF2_zero_point_change_to_the_top_eV": -0.16, "rev-vdW-DF2_prefactor_over_the_top_at_300_°C_per_s": "1.3e+12", "log10_rate_constant_per_s": {"rev-vdW-DF2": [7.2, 8.1, 8.7], "r²SCAN+rVV10": [7.9, 8.6, 9.2], "optB88-vdW": [6.1, 7.2, 8.0], "RPBE": [3.7, 5.2, 6.2], "range": [4.2, 3.4, 3.0], "range_without_RPBE": [1.8, 1.4, 1.2]}}, "from_the_gas": {"about": "Of an ideal gas that is trapped at every collision, and then either leaves or takes this step, on 15 sites a nm². It assumes a free way to where the path begins, which may be a ready hole in the layer, so the real chance may be orders of magnitude lower.", "collisions_per_site_and_s_at_10_Pa": [10000.0, 9500.0, 8700.0], "log10_chance_per_collision_if_the_way_in_is_free": {"rev-vdW-DF2": [0.0, 0.0, 0.0], "r²SCAN+rVV10": [0.0, 0.0, 0.0], "optB88-vdW": [0.0, 0.0, 0.0], "RPBE": [-12.3, -11.0, -10.1], "range": [12.3, 11.0, 10.1], "range_without_RPBE": [0.0, 0.0, 0.0]}}}, "in_rev-vdW-DF2": {"apart": {"CH3CH(CH3)OH*": "O to 2 Mo", "H*": "H to 3 Mo"}, "along_the_path": {"before": {"eV_against_the_top_on_the_structures_mesh": -0.53, "parting_C7–H10_Å": 1.12, "bonded": "O to 2 Mo"}, "top": {"eV_against_the_top_on_the_structures_mesh": 0.0, "parting_C7–H10_Å": 1.51, "bonded": "C to 1 Mo; H to 2 Mo; O to 2 Mo"}, "after": {"eV_against_the_top_on_the_structures_mesh": -0.91, "parting_C7–H10_Å": 2.89, "bonded": "C to 2 Mo; H to 1 Mo; H to 3 Mo; O to 1 Mo"}}, "at_the_top": {"bonds_to_the_slab_Å": {"C7–Mo(s)": [2.42], "H10–Mo(s)": [1.85, 2.08], "O11–Mo(s)": [2.35, 2.35]}, "own_bonds_Å": {"C1–C5": 1.51, "C5–C7": 1.5, "C5–O11": 1.54}, "bader_charge_e": -0.28, "bader_charges_e": {"C1": 0.02, "C5": 0.32, "C7": -0.23, "O11": -1.08}, "work_function_eV": {"the_layer_alone": 5.43, "with_it": 4.91}, "wavenumbers_cm-1": "986i 98 125 153 175 235 262 285 391 424 521 562 604 702 752 885 949 983 1051 1081 1167 1177 1285 1325 1365 1400 1432 1440 1545 2940 2974 3000 3018 3042 3062 3481", "to_the_nearest_spectators_Å": ["H12–F(l) 2.18", "H8–F(l) 2.27", "H9–F(l) 2.41"], "structure_Å": "C1 0.00 0.00 3.77; H2 0.48 -0.71 3.08; H3 -0.88 -0.48 4.22; H4 0.71 0.22 4.58; C5 -0.35 1.29 3.07; H6 -0.93 1.96 3.71; C7 0.81 2.00 2.43; H8 0.70 3.09 2.45; H9 1.76 1.73 2.91; H10 0.96 0.98 1.32; O11 -1.35 0.96 1.94; H12 -2.19 0.65 2.36; Mo(s) 0.95 2.31 0.03; Mo(s) 1.88 -0.27 -0.08; Mo(s) -0.82 -0.28 0.01; Mo(s) -1.80 2.27 0.03; F(l) -3.02 -1.25 3.04; F(l) -0.46 5.05 2.58; F(l) 4.02 2.43 2.47"}}, "doubts": ["The barrier to getting through the layer from the gas has no estimate here, and may be what limits this step."], "run_times": ["a search for a fragment's layers with the learned potential PET-MAD (100 atoms): 1,724 s on 16 vCPUs (AMD EPYC).", "anneals by molecular dynamics, and relaxations with a learned potential, and not DFT (80 atoms): 136 s on one shared H100.", "relaxations with a learned potential, and not DFT (80 atoms): 2 s on one shared H100.", "rev-vdW-DF2 relaxation of a slab in our DFT code, 4 runs (80 atoms): 126 to 213 s each on 16 vCPUs (AMD EPYC).", "rev-vdW-DF2 single point on a slab in our DFT code, with a search for lower electronic states, 4 runs (80 to 92 atoms): 33 to 426 s each on 16 vCPUs (AMD EPYC, Intel Xeon).", "a search for a fragment's poses with the learned potential PET-MAD (76 atoms): 435 s on 16 vCPUs (AMD EPYC).", "a search for a step's saddles with the learned potential PET-MAD, 2 runs (76 to 92 atoms): 461 to 884 s each on 16 vCPUs (AMD EPYC).", "a search for a fragment's poses among spectators with the learned potential PET-MAD (92 atoms): 564 s on 16 vCPUs (AMD EPYC).", "rev-vdW-DF2 search for a saddle and its ends in our DFT code, with the learned potential PET-MAD choosing the steps (92 atoms): 2,012 s on 16 vCPUs (Intel Xeon).", "r²SCAN+rVV10 single point on a slab in our DFT code, with a search for lower electronic states, 2 runs (80 to 92 atoms): 241 to 306 s each on 16 vCPUs (AMD EPYC, Intel Xeon).", "optB88-vdW single point on a slab in our DFT code, with a search for lower electronic states, 2 runs (80 to 92 atoms): 75 to 81 s each on 16 vCPUs (AMD EPYC).", "RPBE single point on a slab in our DFT code, with a search for lower electronic states, 2 runs (80 to 92 atoms): 60 to 65 s each on 16 vCPUs (AMD EPYC, Intel Xeon).", "rev-vdW-DF2 force constants of an adsorbate by finite differences in our DFT code, 2 runs (92 atoms): 539 to 552 s each on 16 vCPUs (AMD EPYC)."]}